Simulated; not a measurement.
{"formula": "Ba6Bi3Sb", "space_group": "P2_1/c", "property": "spin–orbit splittings at the band edges", "method": {"name": "r²SCAN with spin–orbit coupling", "program": "dft", "known_error": "In our tests on 11 semiconductors with no atom heavier than tellurium, r²SCAN's split-off energies were typically 5% under the measured ones (in Carrier and Wei, arXiv:cond-mat/0403409), while its gaps are usually too narrow, and its spin splittings have had only one test against measurement (Sakano et al., arXiv:1205.3005)."}, "notes": ["The bands, and so the gap, were made self-consistent with spin–orbit coupling, with no atom moved.", "The crystal has an inversion, which with time reversal keeps every level twofold, so no band's spins are split.", "The remaining notes are on the crystal's structure and ground state.", "The ground state's two gaps alone don't show whether spin–orbit coupling has inverted the bands.", "Without spin–orbit coupling, the gap in r²SCAN+rVV10 of a compound of Pb, Bi or Po can be far wider than the real one, as it is in PbTe and Bi₂Te₃.", "With spin–orbit coupling a gap in r²SCAN+rVV10 is usually too narrow, unless the bands are inverted, so it needn't be nearer the real one than the gap without."], "caution": "Some of these results are doubtful; see the notes after them.", "structure": {"cell": {"a": 8.68, "b": 9.332, "c": 14.899, "beta": 125.49}, "sites": [["Ba", "4e", 0.1108, 0.1832, 0.4275], ["Ba", "4e", 0.2457, 0.6869, 0.4255], ["Ba", "4e", 0.4102, 0.0845, 0.2517], ["Bi", "2a", 0, 0, 0], ["Bi", "4e", 0.2209, 0.0826, 0.7493], ["Sb", "2d", 0.5, 0, 0.5]], "relaxed_in": "r²SCAN+rVV10", "starting_structure": "a calculated one from the Alexandria database"}, "values": {"r²SCAN_gap_without_the_coupling_eV": 0.92, "r²SCAN_gap_with_the_coupling_eV": 0.65, "valence_top_at": "Γ", "conduction_bottom_at": "Γ", "valence_spin_splitting_meV": 0, "valence_spin_splitting_coefficient_α_eV_Å": 0, "conduction_spin_splitting_meV": 0, "conduction_spin_splitting_coefficient_α_eV_Å": 0}, "ground_state": {"method": "r²SCAN+rVV10", "program": "dft", "energy_above_hull_meV_per_atom": 89, "magnetic_order": "none"}, "notes_on_the_results": {"notes": ["In so narrow a gap the coupling may have inverted the bands, which this calculation doesn't check.", "Without the coupling, neither edge is a threefold level that lies clear of the other bands, so no split-off energy is given."]}, "run_times": {"this_property": ["r²SCAN single point (20 atoms, 12 k-points): 20 s on 4 vCPUs (AMD EPYC).", "r²SCAN single point (20 atoms, 48 k-points): 18 s on 16 vCPUs (AMD EPYC).", "r²SCAN single point with band energies, 2 runs (20 atoms, 24 k-points): 16 s (bands at 10 k-points) and 43 s (bands at 69 k-points) on 16 vCPUs (AMD EPYC).", "r²SCAN+SOC single point with band energies (20 atoms, 3×3×3 k-mesh, with a search for the band edges over many further k-points): 65 s on 16 vCPUs (AMD EPYC).", "Together these used 39 vCPU-minutes."]}}